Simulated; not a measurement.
{"formula": "CuCrO2", "space_group": "R-3m", "property": "relaxed structure and ground state", "method": {"name": "LDA", "program": "dft", "in_general": "The crystal is relaxed with density functional theory in a plane-wave PAW code, using LDA, the local density approximation, with spin. DFT starts from a learned potential's guess (PET-MAD or PET-OMat) where that lies near the starting structure, and from the starting structure too where the guess goes far. A few collinear magnetic orders are tried wherever a moment survives, and the relaxation keeps the starting symmetry unless such an order lowers it. All this is at 0 K, for perfectly ordered crystals, without zero-point energy, spin–orbit coupling, a Hubbard U or long-range dispersion forces.", "caveats": ["Its PAW files were made for PBE, and in tests two programs' LDA formation energies typically differed by 0.01 eV per atom, and by 0.02 in oxides."]}, "caution": "Some of these results are doubtful; see the notes after them.", "structure": {"cell": {"a": 2.808, "c": 17.308}, "sites": [["Cu", "3a", 0, 0, 0], ["Cr", "3b", 0, 0, 0.5], ["O", "6c", 0, 0, 0.1049]], "relaxed_in": "LDA", "starting_structure": "a measured one from the Crystallography Open Database", "before_relaxation": {"space_group": "R-3m", "cell": {"a": 2.973, "c": 17.1}, "sites": [["Cu", "3a", 0, 0, 0], ["Cr", "3b", 0, 0, 0.5], ["O", "6c", 0, 0, 0.1079]]}}, "values": {"volume_Å3_per_atom": 9.85, "density_g_per_cm3": 6.22, "formation_energy_eV_per_atom": -1.596, "band_gap_eV": 1.0, "least_direct_gap_eV": 1.0, "magnetic_order": "antiferromagnetic", "net_spin_moment_μB_per_formula_unit": 0.0, "largest_atomic_spin_moment_μB": 2.01}, "measured": ["Measured at an unlisted temperature: a = 2.973 Å and c = 17.100 Å (Zeitschrift für Kristallographie 211, 482, 1996; COD 8104066). The relaxed volume is 9.7% smaller. In the measured cell, the relaxed fractional coordinates put every atom within 0.06 Å of its measured place."], "notes_on_the_results": {"notes": ["Relaxed CuCrO₂: space group R-3m, 4 atoms in the primitive cell, 9.85 Å³ per atom, 6.22 g/cm³", "Neighbours: Cu has 2 O at 1.82 Å (180° apart) and 6 Cu at 2.81 Å. Cr has 6 O at 1.94 Å [CrO₆ octahedron]. O has 1 Cu at 1.82 Å and 3 Cr at 1.94 Å. The shortest Cr–Cr distance is 2.81 Å and Cu–Cr 3.31 Å.", "Formation energy: −1.596 eV per atom, from fcc Cu (space group Fm-3m), bcc Cr (space group Im-3m) and O₂ molecules.", "Magnetism: antiferromagnetic, with no net moment. Spins are opposed in 2/3 of the Cr–Cr pairs at 2.81 Å. The spins form (110) layers 1.4 Å apart, two up and two down. The moments within atomic spheres, whose radii are about 0.4 of each atom's shortest bond and so grow with it, are Cr ±2.01 μB.", "This is the lowest state found from 17 collinear starts. On one structure close to the final one, rougher runs with fewer k-points give the states these energies in meV per Cr, by the share of Cr–Cr pairs that are opposed: 2/3 at 2.81 Å, 1/3 at 4.86 Å and 2/3 at 5.99 Å, −215; this order (2/3 at 2.81 Å, 1/3 at 4.86 Å and 1/3 at 5.99 Å), −215; 2/3 at 2.81 Å, 2/3 at 4.86 Å and 2/3 at 5.99 Å, −202; 2/3 at 2.81 Å, 2/3 at 4.86 Å and 1/3 at 5.99 Å, −202; parallel, 0. With each relaxed and with the full k-points, this state lies 135 meV per Cr below parallel spins. The order that is lowest in the list has no final run to set against this one, so the pattern of the opposed spins is in doubt. The list leaves out further states, from −21 up. In the list, the state at 0 is a metal.", "This order strains the crystal by up to 0.7% and shifts atoms by up to 0.09 Å, which is averaged out in the structure above.", "Band gap (LDA): 1.00 eV, direct. That is in the zone of the magnetic cell, which is 4 times as large as the crystal's primitive cell and folds its bands."], "on_the_method": {"caveats": ["The order that is lowest in the list has no final run to set against this one, so the pattern of the opposed spins is in doubt."]}}, "run_times": {"this_calculation": ["LDA single point, 27 runs: from 1 s (4 atoms, 338 k-points, light settings) to 16 s (16 atoms, 108 k-points, spin-polarised, light settings) on 4 vCPUs, summing to 2.3 min.", "LDA single point, 4 runs (16 atoms, spin-polarised): from 5 s (256 k-points, light settings) to 35 s (400 k-points) on 16 vCPUs (AMD EPYC), summing to 70 s.", "LDA relaxation (4 atoms, 400 k-points, spin-polarised, 6 steps): 9 s on 4 vCPUs (AMD EPYC).", "LDA relaxation, 5 runs (spin-polarised): from 3 s (8 atoms, 240 k-points, 2 steps) to 2.4 min (16 atoms, 120 k-points, 11 steps) on 16 vCPUs, summing to 4.0 min.", "LDA single point with band energies, 2 runs (16 atoms, 400 k-points, spin-polarised): 28 s (bands at 5 k-points) and 47 s (bands at 127 k-points) on 16 vCPUs.", "Together these used 1.9 vCPU-hours."]}}